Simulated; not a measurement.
{"formula": "Pu2BrCl5", "space_group": "Pm", "property": "Bader charges", "method": {"name": "r²SCAN+U (U = 1 eV on Pu), with Bader's analysis of the density", "program": "our DFT code", "known_error": "In our tests on over 100 crystals, our DFT code's and VASP's mean charges of an element differed by 0.01 e in the median, and by about 0.3 e at most, in perchlorates, where our DFT code's match a calculation with all the electrons."}, "notes": ["A Bader charge is not an oxidation state: in a salt it's usually smaller, and in an alloy it also counts how the atoms share the space.", "Our own script averages the atoms' charges, and gives any maximum of the density on a bond between two like atoms of a non-metal or metalloid to those atoms.", "The values leave out spin–orbit coupling.", "The remaining notes are on the crystal's structure and ground state.", "With spin–orbit coupling a gap in r²SCAN+U is usually too narrow, so it needn't be nearer the real one than the gap without.", "r²SCAN+U can choose the wrong magnetic order, or give one to a crystal that really has none."], "caution": "The crystal's structure or ground state is in some doubt; see the notes after the results.", "structure": {"cell": {"a": 7.397, "b": 4.315, "c": 7.5, "beta": 118.4}, "sites": [["Pu", "1a", 0, 0, 0], ["Pu", "1b", 0.3366, 0.5, 0.6684], ["Br", "1a", 0.3919, 0, 0.4142], ["Cl", "1a", 0.0652, 0, 0.6406], ["Cl", "1a", 0.5834, 0, 0.9434], ["Cl", "1b", 0.2709, 0.5, 0.0184], ["Cl", "1b", 0.7657, 0.5, 0.7378], ["Cl", "1b", 0.9802, 0.5, 0.2567]], "relaxed_in": "r²SCAN+U (U = 1 eV on Pu)", "starting_structure": "a calculated one from the Open Quantum Materials Database"}, "values": {"mean_charges_e": {"Pu": 2.08, "Br": -0.63, "Cl": -0.7}, "mean_basin_volumes_Å3": {"Pu": 19.5, "Br": 31.8, "Cl": 26.6}}, "ground_state": {"method": "r²SCAN+U", "program": "our DFT code", "energy_above_hull_meV_per_atom": 3, "magnetic_order": "ferromagnetic"}, "notes_on_the_results": {"notes": ["The basins leave out 3% of the cell, where the density is under 0.001 electrons per bohr³.", "The remaining notes are on the crystal's structure and ground state.", "The ground state's moments on plutonium are the spins alone, without the orbital moments that spin–orbit coupling brings. The real moments on plutonium, and their order, may be quite different, or they may vanish."]}, "run_times": {"this_property": ["Our DFT code, r²SCAN+U single point with Bader charges (8 atoms, 240 k-points, spin-polarised): 1.7 min on 16 vCPUs (Intel Xeon)."]}}